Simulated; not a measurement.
{"formula": "NiCl2·2H2O", "space_group": "C2/m", "property": "band gap", "method": {"name": "HSE06, without phonons or spin–orbit coupling", "program": "dft", "known_error": "In our tests on 44 magnetic insulators of 3d metals, HSE06 missed the measured gap, mostly an edge of absorption, by 0.7 eV on average, and was usually too wide."}, "notes": ["Whether the gap is direct is judged in the zone of the magnetic cell, which is twice as large as the crystal's primitive cell and folds its bands.", "Excitations within a partly filled d shell can absorb light far below this gap.", "The remaining notes are on the crystal's structure and ground state.", "r²SCAN+U+rVV10 can choose the wrong magnetic order, or give one to a crystal that really has none."], "structure": {"cell": {"a": 7.004, "b": 8.559, "c": 3.481, "beta": 97.37}, "sites": [["Ni", "2a", 0, 0, 0], ["O", "4g", 0, 0.2362, 0], ["H", "8j", 0.0871, 0.3028, 0.1674], ["Cl", "4i", 0.241, 0, 0.5527]], "relaxed_in": "r²SCAN+U+rVV10 (U = 2.4 eV on Ni)", "starting_structure": "a calculated one from the Open Quantum Materials Database"}, "values": {"band_gap_eV": 4.42, "gap_type": "indirect", "least_direct_gap_eV": 4.69, "sizes_of_the_largest_moments_within_atomic_spheres_μB": {"Ni": 1.69}}, "ground_state": {"method": "r²SCAN+U+rVV10", "program": "dft", "energy_above_hull_meV_per_atom": 3, "band_gap_eV": 3.4, "magnetic_order": "antiferromagnetic"}, "run_times": {"this_property": ["HSE06 single point with band energies (18 atoms, 45 k-points, bands at 9 k-points, spin-polarised): 32 s on 16 vCPUs (Intel Xeon)."]}}